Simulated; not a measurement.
{"formula": "CaLa4Y3Se8", "space_group": "R-3m", "property": "relaxed structure and formation energy", "method": {"name": "r²SCAN+rVV10", "program": "dft"}, "notes": ["A learned potential took the relaxation's first steps, and DFT finished it. No distortion of lower symmetry was looked for, except any that an order of spins or orbitals brings, so the crystal may be unstable against one.", "The hull is built from a list of measured and predicted phases of these elements, in the same method. Most of those were relaxed by a learned potential and then loosely by DFT, which in a few left the potential's cell as it was.", "In our tests the cohesive energies of 22 transition metals missed by 0.4 eV per atom on average, and a compound carries its elements' errors in proportion.", "The states at the Fermi level are averaged over about 0.1 eV.", "A label such as La1 counts that element's sites, in the structure's order.", "The formation energy is relative to fcc Ca, double hcp La, hcp Y (ferromagnetic in r²SCAN+rVV10, unlike the real metal; the moments lower that metal by about 40 meV per Y atom) and trigonal Se.", "Our list of phases has no other structure of this formula, so none was compared."], "values": {"formation_energy_eV_per_atom": -2.185, "energy_above_hull_meV_per_atom": 14, "cohesive_energy_eV_per_atom": 5.55, "band_gap_eV": 0.0, "states_at_fermi_level_per_eV_per_atom": 0.55, "unenhanced_sommerfeld_coefficient_mJ_per_K2_per_mol_of_atoms": 1.3, "density_g_per_cm3": 5.97, "volume_Å3_per_atom": 25.99, "magnetic_order": "none", "dimensions_of_bonding": 3, "is_polar": false, "nearest_neighbours_Å": {"Y–Se": 2.88, "Ca–Se": 2.89, "La–Se": 3.04}, "neighbours": {"Ca": "6 Se at 2.89 Å [CaSe₆ octahedron]", "La1": "6 Se at 3.04 Å [LaSe₆ octahedron, angles 86 to 94°]", "La2": "6 Se at 3.04 Å [LaSe₆ octahedron, angles 86 to 94°]", "Y": "6 Se at 2.88 Å [YSe₆ octahedron]", "Se1": "3 Y at 2.88 Å and 3 La at 3.04 Å", "Se2": "2 Y at 2.88 Å, 1 Ca at 2.89 Å and 3 La at 3.04 Å"}, "lowest_mixture_of_other_formulas": [{"formula": "LaYSe2", "space_group": "R-3m", "share_of_atoms": 0.75, "formation_energy_eV_per_atom": -2.164, "structure_is_by_analogy": true}, {"formula": "CaSe", "space_group": "Fm-3m", "share_of_atoms": 0.125, "formation_energy_eV_per_atom": -2.337, "structure_is_from": "the Materials Project"}, {"formula": "LaSe", "space_group": "Fm-3m", "share_of_atoms": 0.125, "formation_energy_eV_per_atom": -2.274, "structure_is_from": "the Materials Project"}], "energy_above_that_mixture_meV_per_atom": 14}, "structure": {"cell": {"a": 8.32, "c": 20.806}, "sites": [["Ca", "3a", 0, 0, 0], ["La", "3b", 0, 0, 0.5], ["La", "9d", 0.5, 0, 0.5], ["Y", "9e", 0.5, 0, 0], ["Se", "6c", 0, 0, 0.2565], ["Se", "18h", 0.1661, 0.8339, 0.5897]], "relaxed_in": "r²SCAN+rVV10", "before_relaxation": {"source": "a calculated one from the Alexandria database", "space_group": "R-3m", "cell": {"a": 8.39, "c": 20.819}, "sites": [["Ca", "3a", 0, 0, 0], ["La", "3b", 0, 0, 0.5], ["La", "9d", 0.5, 0, 0.5], ["Y", "9e", 0.5, 0, 0], ["Se", "6c", 0, 0, 0.2559], ["Se", "18h", 0.1661, 0.8339, 0.5891]]}}, "notes_on_the_results": {"notes": ["Through its 6 Se, Ca shares edges with 6 La and 6 Y, and corners with 6 La. Through its 6 Se, La1 shares edges with 6 La and 6 Y, and corners with 6 Ca. Through its 6 Se, La2 shares edges with 2 Ca, 6 La and 4 Y, and corners with 6 Y. Through its 6 Se, Y shares edges with 2 Ca, 6 La and 4 Y, and corners with 6 La.", "No lower state came from starting with parallel or opposed spins."], "on_the_method": {"known_error": "On compounds with a large volume per atom in our tests, it missed measured formation enthalpies by 0.06 eV per atom and volumes by 1.7% on average. Its competing phases and elements may have used any of our builds. Put on one zero, their energies agreed within 0.13 meV per atom in nine of ten, but about one magnetic run in fifty ended in another state."}}, "run_times": {"relaxation_and_ground_state": ["The learned potential PET-MAD, first guess at the structure, which DFT may not use (16 atoms): 10 s on 4 vCPUs (AMD EPYC).", "r²SCAN+rVV10 single point, 3 runs (16 atoms): from 27 s (108 k-points, light settings) to 30 s (3×3×3 k-mesh, spin-polarised) on 4 vCPUs (Intel Xeon), summing to 84 s.", "r²SCAN+rVV10 single point, 9 runs: from 6 s to 32 s (both of those: 16 atoms, 108 k-points, spin-polarised, light settings) on 16 vCPUs, summing to 2.3 min.", "r²SCAN+rVV10 relaxation, 2 runs (16 atoms): 14 s (98 k-points, 5 steps) and 23 s (8×8×8 k-mesh, 4 steps) on 16 vCPUs (AMD EPYC).", "r²SCAN+rVV10 single point with band energies (16 atoms, 5×5×5 k-mesh, bands at 65 k-points): 15 s on 16 vCPUs (AMD EPYC).", "Together these used 56 vCPU-minutes."]}}